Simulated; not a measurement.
{"formula": "Ba2RhO4", "space_group": "I4/mmm", "property": "optical response and colour of a metal", "method": {"name": "r²SCAN", "program": "dft", "known_error": "In our tests on 21 metals, its reflectance near 633 nm missed the measured one by 4 percentage points in the median, but by 19 to 28 in copper, TiN and AuAl₂, and in an earlier test by 38 in VN."}, "notes": ["The spectrum is that of independent particles, without local fields or spin–orbit coupling. The free electrons' damping isn't calculated, but taken as 0.1 eV. The transitions between bands are smeared by 0.1 eV, and their lifetimes, which would smooth peaks and dips, are left out.", "A reflectance is a flat surface's at normal incidence, and the colour is that of its mirror reflection in daylight. They and ε are means over polarisations. The film is free-standing and has that mean ε, and the sunlight is AM1.5G. The sphere is far smaller than the wavelength, and a value for a range is a mean over photon energy. The dip is the lowest clear local minimum from 390 to 750 nm, and its place is only rough.", "These are the figures of the magnetic order that is given, and can change much with that order. The plasma energy and colour can be far off if the moments are false.", "The lowest plasmon is taken as the first energy at which ε₁ rises through zero with an ε₂ under 2, or under 5 if that zero is sharp. The strongest peak of energy loss can lie far higher.", "The remaining notes are on the crystal's structure and ground state.", "Without a U, r²SCAN can turn an insulating oxide or halide with moments into a metal.", "r²SCAN can give a metal moments that are too large, or that the real one lacks, and can choose the wrong order."], "caution": "The crystal's structure or ground state is in some doubt; see the notes after the results.", "structure": {"cell": {"a": 4.005, "c": 13.319}, "sites": [["Ba", "4e", 0, 0, 0.3556], ["Rh", "2a", 0, 0, 0], ["O", "4c", 0, 0.5, 0], ["O", "4e", 0, 0, 0.1538]], "relaxed_in": "r²SCAN", "starting_structure": "a calculated one, made by putting other elements into a structure from the Materials Project or the Crystallography Open Database and relaxing it with the learned potential PET-OMat"}, "values": {"unscreened_plasma_energy_of_free_electrons_eV": 2.6, "least_unscreened_plasma_energy_over_polarisations_eV": 0.26, "polarisation_of_plasmon_and_onset": "across c", "lowest_plasmon_eV": 1.15, "interband_onset_eV": null, "width_of_clear_window_above_plasmon_eV": 0.15, "reflectance_percent": {"450 nm": 15, "550 nm": 15, "633 nm": 24, "650 nm": 26}, "permittivity_at_633_nm": {"ε1": 3.0, "ε2": 4.1}, "dip_in_reflectance": {"wavelength_nm": 400, "reflectance_percent": 13}, "interband_ε2": {"0.5 eV": 0.23, "0.75 eV": 0.02, "1 eV": 0.15, "1.25 eV": 0.53, "1.5 eV": 2.8, "2 eV": 3.7, "3 eV": 1.8, "5 eV": 5.2}, "colour_CIELAB": {"L*": 48, "a*": 9, "b*": 3, "C*": 9}, "sunlight_absorbed_by_an_opaque_piece_percent": 73, "daylight_through_a_10_nm_film_percent": 73, "width_of_hyperbolic_range_eV": 0.79, "absorption_of_a_small_sphere_in_water_um2_per_um3": {"400 to 700 nm": 14, "700 to 1350 nm": 12}, "mean_interband_ε2_from_800_to_2500_nm": 0.6}, "ground_state": {"method": "r²SCAN", "program": "dft", "energy_above_hull_meV_per_atom": 10, "magnetic_order": "ferromagnetic", "kind_of_order_is_decided_in_this_method": false}, "notes_on_the_results": {"notes": ["The free electrons' plasma energy is 2.60 eV (3.2 across c and 0.3 along c). The plasmon is given for light polarised across c, where the crystal conducts best. With the transitions between bands, the lowest plasmon lies at 1.15 eV, where that polarisation's ε₁ rises through zero and ε₂, with the free electrons' part, is 1.0. By axis, the lowest plasmons are: 1.15 eV across c and 6.05 eV along c.", "Up to 8 eV, the mean ε₂ of the transitions between bands has local peaks of 5.1 at 1.8 eV and 6.6 at 5.5 eV. For light polarised across c, the ε₂ of the transitions between bands is already over 1 at 0.3 eV, the lowest energy that is looked at, so no onset is given. But it falls under 1 higher up. Counting only energies below 5 eV, it stays there longest from 0.39 eV, and that stretch ends at 1.30 eV. It stays under 1 from the plasmon up to 1.30 eV, which is a clear window of 0.15 eV.", "At 633 nm, depending on the polarisation, it reflects 22% across c and 26% along c, a contrast of 4 points.", "Between 0.5 and 5 eV, a small sphere of it in water absorbs with its most prominent peak at 0.98 eV, where its cross-section for each volume is 58 μm² per μm³ and ε is −3.6 + 1.2i for the polarisation that absorbs most. The sphere's plasmon needs ε₁ near −3.5 and a small ε₂.", "From 0.3 eV, the lowest energy that is looked at, to 1.09 eV the crystal is hyperbolic: ε₁ is negative for one polarisation and positive for another, and in both larger in size than ε₂. The loss matters least at 0.70 eV, where ε is −14 + 2.9i across c and 6.9 + 0.07i along c. Its upper end is set by the negative ε₁, and just beyond it ε is −0.99 + 1.0i across c.", "The remaining notes are on the crystal's structure and ground state.", "The magnetic order is undecided, since the lowest states are too close to rank with confidence.", "The ground state leaves out spin–orbit coupling, which is strong on Rh, and can change or remove the moments, and with them the order and any gap."]}, "run_times": {"this_property": ["r²SCAN single point with independent-particle optics (7 atoms, 1,152 k-points, 80 bands, k·p interpolation between the k-points, spin-polarised): 1.8 min on 4 vCPUs (AMD EPYC)."]}}